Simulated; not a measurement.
{"formula": "RbK2PdF5", "space_group": "P4/mbm", "property": "Bader charges", "method": {"name": "r²SCAN, with Bader's analysis of the density", "program": "our DFT code", "known_error": "In our tests on over 100 crystals, our DFT code's and VASP's mean charges of an element differed by 0.01 e in the median, and by about 0.3 e at most, in perchlorates, where our DFT code's match a calculation with all the electrons."}, "notes": ["Sites are numbered by element in the order of the structure's list, and are given only where an element's atoms differ by 0.05 e or more.", "A Bader charge is not an oxidation state: in a salt it's usually smaller, and in an alloy it also counts how the atoms share the space.", "Our own script averages the atoms' charges, and gives any maximum of the density on a bond between two like atoms of a non-metal or metalloid to those atoms.", "The remaining notes are on the crystal's structure and ground state.", "In our tests on compounds of Rh, Ir, Pd, Pt or Au with oxygen or a halogen, the gap in r²SCAN was typically 30 to 50% narrower than HSE06's, which may itself be too wide."], "values": {"mean_charges_e": {"Rb": 0.9, "K": 0.89, "Pd": 1.04, "F": -0.74}, "charges_of_unlike_sites_e": {"F1": -0.87, "F2": -0.71}, "mean_basin_volumes_Å3": {"Rb": 26.0, "K": 18.0, "Pd": 19.5, "F": 15.5}}, "structure": {"cell": {"a": 7.154, "c": 6.215}, "sites": [["Rb", "2a", 0, 0, 0], ["K", "4h", 0.1725, 0.6725, 0.5], ["Pd", "2d", 0, 0.5, 0], ["F", "2b", 0, 0, 0.5], ["F", "8k", 0.363, 0.863, 0.2224]], "relaxed_in": "r²SCAN", "starting_structure": "a calculated one from the Materials Project"}, "ground_state": {"method": "r²SCAN", "program": "our DFT code", "energy_above_hull_meV_per_atom": 0, "magnetic_order": "none"}, "run_times": {"this_property": ["Our DFT code, r²SCAN single point with Bader charges (18 atoms, 128 k-points): 21 s on 4 vCPUs (AMD EPYC)."]}}